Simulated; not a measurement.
{"material": "Au(111) on Si-ended CoSi(111) (FeSi structure)", "family": "metal films on silicides and a germanide", "design": {"metal": "Au(111)", "substrate": "CoSi(111):Si"}, "interface": "Au(111) on Si-ended CoSi(111) (FeSi structure)", "metal_structure": "fcc", "model": "A clean film on a clean face, at 0 K. It is strained to a common cell with at least six of its atoms to a layer, and never to a smaller one or a multiple of that, even where the two lattices match, so it usually meets the face at many different sites. The work of adhesion is the work to part them, or twice the metal's surface energy if that is less. The contact angle follows from it by the Young–Dupré equation.", "method": "r²SCAN+rVV10 with PAW at 450 eV, in the DFT code. The learned potential PET-MAD searched for the face's reconstruction and the film's placing, and DFT relaxed the lowest that it found, with the ceramic's lower half held and the film's outer layers rigid. There is no dipole correction. Each material's crystal and surface energy, and an insulator's band edges, were calculated once beforehand, and aren't among this design's timed runs.", "check_against_measurements": {"summary": "No measurement of wetting was found for these crystals, so the values are unchecked. On insulating oxides and halides, the same method's changes were 0.73 J/m² off, against 0.84 for predicting none.", "properties": {}}, "known_limit": "The work to part is the strained film's, while the metal's surface energy is the unstrained one. The contact angle, the cap on the work of adhesion and any interface energy therefore mix the two, and may be biased where the strain changes the film's area by over 5%, as it does in this cell. The size of that bias wasn't calculated.", "warnings": ["This face's ending names its highest atoms, or an ionic crystal's highest cation, which needn't make up its whole outer plane."], "work_of_adhesion_J_per_m2": 2.45, "work_to_part_J_per_m2": 2.73, "work_to_part_before_sides_relax_J_per_m2": 3.14, "work_to_part_by_PET_MAD_J_per_m2": 2.12, "given_back_as_sides_relax_J_per_m2": {"film": 0.3, "ceramic": 0.1}, "contact_angle_degrees": 0, "metal_surface_energy_J_per_m2": 1.22, "ceramic_surface_energy_mean_of_both_faces_J_per_m2": 2.83, "first_layer_above_highest_ceramic_atom_angstrom": 1.4, "first_layer_to_nearest_ceramic_atom": {"Au–Co": {"least_angstrom": 2.55, "mean_angstrom": 2.67, "film_atoms": 13, "film_atoms_near_the_least": 13, "near_means_within_angstrom": 0.35}, "Au–Si": {"least_angstrom": 2.39, "mean_angstrom": 2.57, "film_atoms": 13, "film_atoms_near_the_least": 13, "near_means_within_angstrom": 0.35}}, "in_the_top_angstrom_of_a_cell_of_the_bare_face": "1 Si and 3 Co", "area_angstrom2": 99.5, "film_principal_strains": [0.0253, 0.0253], "angle_as_laid_between_film_shortest_in_plane_bond_and_face_shortest_repeat_degrees": 16.1, "k_mesh": [3, 3, 1], "crystals": ["CoSi is indexed in P213, with a = 4.376 Å, as DFT relaxed it. It started from the Crystallography Open Database's entry 1010036, which PET-MAD relaxed first."], "structure_relaxed_by_PET_MAD": {"cell_angstrom": [[-9.282, 5.359, 0.0], [-9.282, -5.359, 0.0], [0.0, 0.0, 29.34]], "elements": ["Co", "Co", "Co", "Si", "Si", "Si", "Si", "Si", "Si", "Si", "Si", "Si", "Co", "Co", "Co", "Co", "Co", "Co", "Co", "Co", "Co", "Si", "Si", "Si", "Co", "Co", "Co", "Si", "Si", "Si", "Si", "Si", "Si", "Si", "Si", "Si", "Co", "Co", "Co", "Co", "Co", "Co", "Co", "Co", "Co", "Si", "Si", "Si", "Co", "Co", "Co", "Si", "Si", "Si", "Si", "Si", "Si", "Si", "Si", "Si", "Co", "Co", "Co", "Co", "Co", "Co", "Co", "Co", "Co", "Si", "Si", "Si", "Co", "Co", "Co", "Si", "Si", "Si", "Si", "Si", "Si", "Si", "Si", "Si", "Co", "Co", "Co", "Co", "Co", "Co", "Co", "Co", "Co", "Si", "Si", "Si", "Au", "Au", "Au", "Au", "Au", "Au", "Au", "Au", "Au", "Au", "Au", "Au", "Au", "Au", "Au", "Au", "Au", "Au", "Au", "Au", "Au", "Au", "Au", "Au", "Au", "Au", "Au", "Au", "Au", "Au", "Au", "Au", "Au", "Au", "Au", "Au", "Au", "Au", "Au", "Au", "Au", "Au", "Au", "Au", "Au", "Au", "Au", "Au", "Au", "Au", "Au", "Au"], "positions_angstrom": [[-6.189, 3.572, 5.5], [-9.283, -1.788, 5.5], [-12.378, 3.572, 5.5], [-8.672, 0.265, 5.999], [-2.484, 0.265, 5.999], [-14.86, 0.265, 5.999], [-8.272, 3.075, 5.998], [-11.366, -2.284, 5.998], [-5.178, -2.284, 5.998], [-10.906, 2.016, 5.998], [-4.717, 2.016, 5.998], [-7.812, -3.343, 5.998], [-6.884, 1.392, 6.777], [-9.978, -3.967, 6.777], [-13.072, 1.392, 6.777], [-13.237, -1.299, 6.777], [-7.048, -1.299, 6.777], [-10.142, 4.06, 6.777], [-17.011, -0.096, 6.778], [-10.823, -0.096, 6.778], [-4.635, -0.096, 6.778], [-6.189, 3.572, 7.635], [-9.283, -1.787, 7.635], [-12.377, 3.572, 7.635], [-9.283, 1.786, 7.872], [-3.095, 1.786, 7.872], [-15.471, 1.786, 7.872], [-8.702, 3.917, 8.521], [-11.796, -1.442, 8.521], [-5.608, -1.442, 8.521], [-11.419, 1.223, 8.521], [-5.231, 1.223, 8.521], [-8.325, -4.136, 8.521], [-7.727, 0.217, 8.521], [-1.539, 0.217, 8.521], [-13.915, 0.217, 8.521], [-16.118, -0.372, 9.318], [-9.93, -0.372, 9.318], [-3.742, -0.372, 9.318], [-7.09, 2.304, 9.318], [-10.184, -3.055, 9.318], [-13.278, 2.304, 9.318], [-13.921, -1.934, 9.318], [-7.733, -1.934, 9.318], [-10.827, 3.426, 9.318], [-9.282, 1.786, 10.128], [-3.094, 1.786, 10.128], [-6.188, -3.573, 10.128], [-12.376, 0.0, 10.363], [-6.188, 0.0, 10.363], [0.0, 0.0, 10.363], [-5.615, 2.115, 11.075], [-8.704, -3.25, 11.083], [-11.798, 2.109, 11.081], [-14.492, -0.553, 11.086], [-8.304, -0.554, 11.081], [-2.119, -0.561, 11.077], [-7.746, 3.803, 11.081], [-10.832, -1.555, 11.076], [-4.652, -1.556, 11.085], [-9.951, 3.18, 11.844], [-13.04, -2.172, 11.83], [-6.856, -2.173, 11.83], [-10.158, 0.512, 11.842], [-3.977, 0.513, 11.827], [-16.351, 0.51, 11.829], [-7.741, 1.666, 11.842], [-10.832, -3.699, 11.828], [-13.925, 1.662, 11.829], [-12.359, 0.003, 12.668], [-6.202, 0.011, 12.667], [-9.289, -5.375, 12.666], [-15.484, -1.779, 12.868], [-9.272, -1.78, 12.866], [-3.096, -1.8, 12.867], [-8.682, 0.329, 13.664], [-2.502, 0.293, 13.619], [-14.891, 0.348, 13.656], [-8.32, 3.035, 13.671], [-11.381, -2.311, 13.625], [-5.232, -2.348, 13.659], [-10.848, 1.996, 13.672], [-4.687, 2.019, 13.621], [-7.73, -3.358, 13.656], [-6.843, 1.471, 14.305], [-9.939, -3.931, 14.261], [-13.037, 1.426, 14.295], [-13.292, -1.279, 14.262], [-7.096, -1.284, 14.294], [-10.232, 4.061, 14.306], [-17.003, -0.141, 14.293], [-10.775, -0.169, 14.306], [-4.622, -0.15, 14.257], [-15.434, -1.604, 15.201], [-9.152, -1.908, 15.197], [-3.268, -1.839, 15.2], [-23.367, -0.539, 16.8], [-26.93, 0.383, 16.335], [-20.266, -3.678, 16.357], [-29.405, -1.159, 16.777], [-23.092, -3.423, 16.805], [-22.84, -6.267, 16.805], [-21.668, 1.785, 15.746], [-25.71, -2.173, 16.81], [-25.481, -5.082, 16.804], [-15.268, -3.438, 16.789], [-28.06, -3.873, 16.808], [-17.818, -2.054, 16.343], [-20.331, -0.758, 16.78], [-23.271, 1.331, 19.141], [-16.983, -3.116, 19.028], [-19.756, -2.372, 19.036], [-19.012, -5.147, 19.011], [-22.536, -1.575, 19.191], [-21.866, -4.468, 19.104], [-30.566, -1.928, 19.143], [-25.43, -0.572, 19.102], [-24.77, -3.553, 19.132], [-24.176, -6.482, 19.188], [-27.603, -2.593, 19.188], [-17.73, -0.244, 19.105], [-20.464, 0.658, 19.134], [-13.589, -2.312, 21.473], [-16.445, -1.487, 21.473], [-19.301, -0.663, 21.473], [-18.587, -3.549, 21.473], [-22.157, 0.162, 21.473], [-21.443, -2.724, 21.473], [-20.729, -5.61, 21.473], [-25.013, 0.986, 21.473], [-24.299, -1.9, 21.473], [-23.585, -4.785, 21.473], [-27.155, -1.075, 21.473], [-26.441, -3.961, 21.473], [-29.297, -3.136, 21.473], [-23.823, -0.251, 23.84], [-26.679, 0.574, 23.84], [-20.253, -3.961, 23.84], [-28.821, -1.487, 23.84], [-23.109, -3.136, 23.84], [-22.395, -6.022, 23.84], [-21.681, 1.81, 23.84], [-25.965, -2.312, 23.84], [-25.251, -5.198, 23.84], [-15.255, -2.724, 23.84], [-28.107, -4.373, 23.84], [-18.111, -1.9, 23.84], [-20.967, -1.075, 23.84]]}, "structure_relaxed_by_DFT": {"cell_angstrom": [[-9.282, 5.359, 0.0], [-9.282, -5.359, 0.0], [0.0, 0.0, 29.34]], "elements": ["Co", "Co", "Co", "Si", "Si", "Si", "Si", "Si", "Si", "Si", "Si", "Si", "Co", "Co", "Co", "Co", "Co", "Co", "Co", "Co", "Co", "Si", "Si", "Si", "Co", "Co", "Co", "Si", "Si", "Si", "Si", "Si", "Si", "Si", "Si", "Si", "Co", "Co", "Co", "Co", "Co", "Co", "Co", "Co", "Co", "Si", "Si", "Si", "Co", "Co", "Co", "Si", "Si", "Si", "Si", "Si", "Si", "Si", "Si", "Si", "Co", "Co", "Co", "Co", "Co", "Co", "Co", "Co", "Co", "Si", "Si", "Si", "Co", "Co", "Co", "Si", "Si", "Si", "Si", "Si", "Si", "Si", "Si", "Si", "Co", "Co", "Co", "Co", "Co", "Co", "Co", "Co", "Co", "Si", "Si", "Si", "Au", "Au", "Au", "Au", "Au", "Au", "Au", "Au", "Au", "Au", "Au", "Au", "Au", "Au", "Au", "Au", "Au", "Au", "Au", "Au", "Au", "Au", "Au", "Au", "Au", "Au", "Au", "Au", "Au", "Au", "Au", "Au", "Au", "Au", "Au", "Au", "Au", "Au", "Au", "Au", "Au", "Au", "Au", "Au", "Au", "Au", "Au", "Au", "Au", "Au", "Au", "Au"], "positions_angstrom": [[-6.189, 3.572, 5.5], [-9.283, -1.788, 5.5], [-12.378, 3.572, 5.5], [-8.672, 0.265, 5.999], [-2.484, 0.265, 5.999], [-14.86, 0.265, 5.999], [-8.272, 3.075, 5.998], [-11.366, -2.284, 5.998], [-5.178, -2.284, 5.998], [-10.906, 2.016, 5.998], [-4.717, 2.016, 5.998], [-7.812, -3.343, 5.998], [-6.884, 1.392, 6.777], [-9.978, -3.967, 6.777], [-13.072, 1.392, 6.777], [-13.237, -1.299, 6.777], [-7.048, -1.299, 6.777], [-10.142, 4.06, 6.777], [-17.011, -0.096, 6.778], [-10.823, -0.096, 6.778], [-4.635, -0.096, 6.778], [-6.189, 3.572, 7.635], [-9.283, -1.787, 7.635], [-12.377, 3.572, 7.635], [-9.283, 1.786, 7.872], [-3.095, 1.786, 7.872], [-15.471, 1.786, 7.872], [-8.702, 3.917, 8.521], [-11.796, -1.442, 8.521], [-5.608, -1.442, 8.521], [-11.419, 1.223, 8.521], [-5.231, 1.223, 8.521], [-8.325, -4.136, 8.521], [-7.727, 0.217, 8.521], [-1.539, 0.217, 8.521], [-13.915, 0.217, 8.521], [-16.118, -0.372, 9.318], [-9.93, -0.372, 9.318], [-3.742, -0.372, 9.318], [-7.09, 2.304, 9.318], [-10.184, -3.055, 9.318], [-13.278, 2.304, 9.318], [-13.921, -1.934, 9.318], [-7.733, -1.934, 9.318], [-10.827, 3.426, 9.318], [-9.282, 1.786, 10.128], [-3.094, 1.786, 10.128], [-6.188, -3.573, 10.128], [-12.376, 0.0, 10.363], [-6.188, 0.0, 10.363], [0.0, 0.0, 10.363], [-5.61, 2.11, 11.07], [-8.702, -3.252, 11.079], [-11.793, 2.103, 11.075], [-14.492, -0.55, 11.08], [-8.302, -0.545, 11.075], [-2.118, -0.553, 11.07], [-7.754, 3.802, 11.076], [-10.84, -1.557, 11.07], [-4.655, -1.557, 11.079], [-9.954, 3.184, 11.847], [-13.041, -2.168, 11.831], [-6.856, -2.167, 11.833], [-10.158, 0.507, 11.847], [-3.98, 0.51, 11.83], [-16.356, 0.507, 11.833], [-7.738, 1.669, 11.847], [-10.829, -3.7, 11.831], [-13.921, 1.66, 11.833], [-12.36, 0.001, 12.651], [-6.2, 0.014, 12.65], [-9.292, -5.374, 12.65], [-15.486, -1.787, 12.868], [-9.278, -1.774, 12.867], [-3.088, -1.797, 12.867], [-8.686, 0.317, 13.668], [-2.498, 0.294, 13.618], [-14.896, 0.339, 13.641], [-8.311, 3.04, 13.671], [-11.384, -2.307, 13.62], [-5.225, -2.35, 13.64], [-10.857, 2.004, 13.668], [-4.689, 2.016, 13.62], [-7.733, -3.347, 13.642], [-6.852, 1.453, 14.292], [-9.942, -3.923, 14.242], [-13.05, 1.409, 14.293], [-13.294, -1.286, 14.242], [-7.075, -1.284, 14.292], [-10.213, 4.061, 14.293], [-17.012, -0.123, 14.292], [-10.789, -0.152, 14.295], [-4.618, -0.149, 14.24], [-15.458, -1.6, 15.186], [-9.137, -1.888, 15.185], [-3.267, -1.863, 15.186], [-23.427, -0.527, 16.75], [-26.89, 0.408, 16.353], [-20.262, -3.717, 16.36], [-29.371, -1.188, 16.751], [-23.095, -3.404, 16.759], [-22.802, -6.242, 16.753], [-21.668, 1.788, 15.766], [-25.736, -2.198, 16.762], [-25.458, -5.094, 16.761], [-15.254, -3.391, 16.755], [-28.056, -3.925, 16.755], [-17.864, -2.026, 16.362], [-20.395, -0.762, 16.746], [-23.257, 1.304, 19.047], [-16.984, -3.132, 18.949], [-19.751, -2.379, 18.946], [-19.02, -5.151, 18.94], [-22.524, -1.596, 19.083], [-21.863, -4.488, 19.005], [-30.6, -1.941, 19.048], [-25.422, -0.569, 19.0], [-24.771, -3.558, 19.045], [-24.198, -6.489, 19.081], [-27.598, -2.584, 19.082], [-17.749, -0.249, 19.004], [-20.458, 0.68, 19.043], [-13.587, -2.314, 21.323], [-16.443, -1.49, 21.323], [-19.299, -0.665, 21.323], [-18.585, -3.551, 21.323], [-22.155, 0.159, 21.323], [-21.441, -2.726, 21.323], [-20.727, -5.612, 21.323], [-25.011, 0.984, 21.323], [-24.297, -1.902, 21.323], [-23.583, -4.788, 21.323], [-27.153, -1.078, 21.323], [-26.439, -3.963, 21.323], [-29.295, -3.139, 21.323], [-23.821, -0.253, 23.69], [-26.677, 0.571, 23.69], [-20.251, -3.963, 23.69], [-28.819, -1.49, 23.69], [-23.107, -3.139, 23.69], [-22.393, -6.024, 23.69], [-21.679, 1.808, 23.69], [-25.963, -2.314, 23.69], [-25.249, -5.2, 23.69], [-15.253, -2.726, 23.69], [-28.105, -4.375, 23.69], [-18.109, -1.902, 23.69], [-20.965, -1.078, 23.69]]}, "work_of_adhesion_is_capped": "The calculated work to part is larger than the metal's own work of cohesion, so the work of adhesion is the latter. The work to part is the interface's, and a margin of under about 0.1 J/m² doesn't settle which would break first.", "run_times": ["search of a film's placings with PET-MAD (148 atoms): 91 s on 16 vCPUs (Intel Xeon).", "r²SCAN+rVV10 relaxation of a slab, 5 runs (52 to 148 atoms): 59 to 637 s each on 16 vCPUs (AMD EPYC)."]}